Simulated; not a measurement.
{"film": "RuSi", "face": "CsCl-type RuSi(110)", "precursor": "Ru(CO)5", "co_reactants": ["SiH2Cl2"], "about": "A calculated cycle of thermal atomic layer deposition (ALD), in growth on one face of the film itself, so it says nothing of nucleation on another material. Its values are calculated, and use a measurement only where they say so. The precursor and the process may never have been tried, and volatility wasn't calculated. * marks an adsorbed species, (g) a gas and (s) a solid. Formulas show which atoms are joined, and no multiple bonds.", "caveat": "In rev-vdW-DF2's tests of this slab with Cl, CO and an adatom, a finer k-mesh than the energies' moved an energy of adsorption by up to 0.03 eV (1.5%), a wider cell (where the site was the same) by 0.02 eV (1.1%), and more held layers by 0.04 eV (2.2%), where the percentages are of those energies' mean size. The film is taken to be this form of the crystal, though it may grow in another, or be amorphous.", "series": ["Thermal ALD on CsCl-type RuSi(110) with SiH2Cl2, in which the metal's precursor changes", "Thermal ALD on CsCl-type RuSi(110) from Ru(CO)5, in which the co-reactant changes", "Thermal ALD from Ru(CO)5 and SiH2Cl2, in which the film or its face changes"], "conditions": "Ru(CO)5 at 10 Pa for 2 s, then SiH2Cl2 at 100 Pa for 10 s, each followed by 5 s in vacuum.", "method": {"slab": "The slab was cut from the crystal at rev-vdW-DF2's lattice (a = 2.931 Å), and is 6.3 Å thick, with its lowest 50% of atoms held and Ru and Si outermost. In rev-vdW-DF2 it had the lowest surface energy of 8 endings of 5 low-index faces that aren't polar, each in its smallest cell, at chemical potentials midway between those of the film's equilibria with its two neighbouring solids.", "dft": "Plane-wave PAW DFT in our DFT code. Each adsorbed fragment and each step was calculated alone on a slab about 11 to 14 Å wide. Learned potentials proposed poses and paths, and rev-vdW-DF2 gave the structures and the adsorbates' harmonic vibrations. r²SCAN+rVV10, optB88-vdW and RPBE are single points on those. optB88-vdW is close kin to rev-vdW-DF2, so their agreement shows little. RPBE has no dispersion, and can leave a molecule unbound on those structures, which acts as a false barrier to its landing, so its kinetics means little for bulky precursors.", "network": "The steps were listed by rule: the loss of each ligand, the scissions of small fragments, chosen transfers of H and of ligands, and the ways to volatile products. A step outside that list may be faster. A metal complex or silane that any of our cycles doses is taken only in the pose in which it lands, even where a step makes it on the face. Some have a form that is lower by 0.2 to about 2 eV, so such a step can be far too slow. No step here joins C* to C2*, which can matter. ", "rates": "Harmonic transition-state theory, on the adsorbates' own modes less a saddle's lowest, with those under 50 cm⁻¹ raised to that, and ideal gases with their full entropy. There's no tunnelling, and equivalent paths count once. Diffusion and a molecule's landing in its adsorbed state are assumed to have no barrier. An atom joins or leaves a solid, with no barrier, as a bare adatom. On a flat face a lone one usually lies well above the solid, so the last ligand may leave more easily at a real step or island. A metal atom can also do so with one of the face's O, as at a kink, and in a further run with one halogen. Either can give etching, which may or may not be real. Where DFT's layers of a compound film's own elements, or of Al or Zn, gather into islands, atoms also pass straight between those and the solids, which can speed etching as well as growth, though a step's values are a lone adatom's. Other atoms first have to leave theirs.", "simulation": "Our own mean-field rate equations, with 15 sites a nm² and nothing fitted to measurements, ran from the clean face for up to 100 cycles. Residues can go on building up for thousands, so even a growth that isn't marked as still changing may later fall, or stop. By-products never return, one with a metal, Si or B but no C or H leaves no faster than its vapour pressure in that functional allows (where it isn't also a reactant, and the calculated solids and 100 Pa of O2 can make it up; RPBE's is often many powers of ten above the others', and can give false etching), and the face keeps its structure. In a cycle, residues stay on top and block the face, and a solid that their chemical potentials favour is only noted. The precursor was also run by itself, on the steps that all its cycles on this face share, and once more with its metal's carbides, nitrides, oxides and phosphides free to grow and one atomic layer of the film within reach. Any carbon of its own can also become graphite, with no barrier, in a third such run, and in no other. In those three its own O, and its N except on a nitride, are crowded as its other fragments are. No other solid has a surface of its own, so the model can miss the growth of an oxide that ends a real window. The cycles ended sooner only where they repeated exactly, or were very slow to integrate. Any others are marked as still changing if their deposit varied by over 5% plus 0.005 atoms a nm² in the last 30, unless they swing. A swing's mean can depend on the time steps. The metal and each calculated compound of the film's two elements can grow, with no barrier to nucleation or to mixing, though a bare metal atom reaches a compound only through its pure solid, and one atomic layer of the earlier film can react in each cycle, or in the whole of a reactant's run by itself. Many windows rest on that depth. Si or B that nothing takes up stays adsorbed, so its dose limits itself by assumption. Bare foreign adatoms that are under 1e-20 a site name no solid, unless the face also holds islands of them, or bare carbon chains. A gas whose solids weren't calculated is assumed to have another halide's vapour pressure: RuCl3 takes RuI3's. In rev-vdW-DF2 at 300 °C, 37 pairs of one metal's like chlorides, bromides and iodides, of which at least one was under 100 Pa, differed by a mean 0.8 powers of ten (6% of the free energy of vaporisation), and Mo's and Rh's fluorides by up to 4.", "crowding": "A fragment's binding weakens as in DFT's layers of it, or of one with the same two or more atoms other than H, and steeply beyond the densest, which a small cell can make too sharp for a large ligand. Any other, and NH3, is raised by the layer's spreading pressure times its van der Waals footprint, and if it's volatile by at most its binding. Any attraction in DFT's layers is left out, unless single atoms gather into islands. A gas with a calculated vapour pressure counts as volatile above 1e-4 Pa, a sharp switch that can itself start or stop the growth. Only this cycle's own layers lend their curves, so another cycle on this face may crowd the same fragment differently. A molecule that may lie on top of the layer takes almost no room, so one that evaporates slowly can pile up past a layer. A metal complex's saddle is raised as its reactants are, and any other by the mean of its two sides. There are no hydrogen bonds between unlike species, so NH3 and H2O are hindered too much. In 5678 of our rev-vdW-DF2 calculations of a fragment or a saddle in a layer of another, made after this rule was chosen, the mean rise was 0.52 eV, and 0.80 eV by this rule, whose mean error was 0.50 eV (77% of the rises' mean size). 40% of those layers were of O, CO, Cl or F, and 75% on pure metals. A full layer can jam, since a step's products need their whole size in it, which can give a false lack of growth. Growth can be very sensitive to those sizes: making one residue 7% smaller cut one cycle's a hundredfold, and giving fragments that differ only in H their own sizes, in place of one, moved some onsets by over 200 K, in several functionals alike. The model also assumes that H crowds only H, that bare metal atoms crowd only each other, that a co-reactant's own O, N, halogen, Si, B, Al or Zn species crowd only each other (but for O beside a halide or oxide precursor), and that all the rest crowd each other. In DFT's layers those groups do crowd each other. The assumption stands in for a real layer's defects and for reactions on top of it, so the groups' amounts can add up to more than a real face holds. One further run has a single group."}, "checks_against_measurements": ["This model missed our pass mark against published processes (70% of each outcome right, and temperatures within 50 K, better than guessing their median and 75% in order). So did an earlier version, whose cases guided its changes. It ran at its own doses, on flat faces, and is fitted to no case, but wasn't built blind to any. Growth counted, self-limited or not, at any temperature that the paper tried, unless one foreign solid stayed favoured. The figures are rev-vdW-DF2's. Its new cases are too few for a pass. Of 6 processes that grew the metal, it grew it in 3, but all of those are just old cases with one more dose. In 6 that grew an oxide or a nitride, it grew no metal, but nothing else either. For 7 precursors, its temperatures of decomposition were a mean 219 K from the published ones (42% of the absolute temperature; +162 K with its sign), or 120 K (23%; +40 K) if their carbon can become graphite, against 85 K for guessing their median. Many of the published ones are only upper bounds, and one is disputed. On the old cases, which are no test of the changes, it grew the metal in 19 of the 24 that did (RPBE in 4, and rev-vdW-DF2 in 2 if every adsorbate crowds every other), and wrongly in 3 of the 11 that didn't. It was off by 78 K (16%; +58 K) in 18 lowest reported temperatures of growth, against 47 K for guessing, and by 267 K (50%; +255 K) in 8 of decomposition, or 126 K (24%; +37 K) with graphite, against 86 K. Temperatures outside 50 to 650 °C count as those ends, and without graphite 9 of the 15 precursors didn't decompose below 650 °C. Most of the processes that grew the metal burn the ligands of Ru, Rh or Ir, and none confirms the model's growth from a chloride, or of a silicide or an aluminide.", "Against the tabulated enthalpies of 26 whole reactions of 12 precursors (halides, carbonyls and RuO₄), for each molecule of precursor, the mean absolute error was 1.57 eV (47% of the mean size) in rev-vdW-DF2, 1.59 (47%) in r²SCAN+rVV10, 1.94 (57%) in optB88-vdW and 1.76 (52%) in RPBE. Every one was too far uphill in every method, so the methods' spread doesn't show this error. VASP repeated three of them in all but RPBE, and was a further 0.05 to 0.36 eV uphill (2% to 13% of the error). In rev-vdW-DF2, 93 differences between them of over 0.3 eV (5.1 on average) were 15% off, and 95% had the right sign. So rev-vdW-DF2 missed our pass mark (0.5 eV and 15%). For 3 that burn two precursors' ligands, the mean absolute error was 5.53 eV (8.9% of the mean size) in rev-vdW-DF2, 4.46 (7.1%) in r²SCAN+rVV10, 5.67 (9.1%) in optB88-vdW and 4.88 (7.8%) in RPBE. So rev-vdW-DF2 missed our pass mark (the same).", "Against 15 barriers of small molecules on Ru, Rh, Ir and NiAl, derived from measurements (three are those of functionals that match molecular beams, one of them RPBE), the mean absolute error was 0.41 eV (46% of the mean size) in rev-vdW-DF2, 0.50 (55%) in r²SCAN+rVV10, 0.35 (39%) in optB88-vdW and 0.16 (18%) in RPBE. On average rev-vdW-DF2 put the 7 from the gas 0.56 eV (77%) too low, the 5 splittings on the surface 0.29 eV (31%) too low and the 3 recombinations 0.28 eV (22%) too high. In rev-vdW-DF2, 29 differences between them of over 0.2 eV (0.87 on average) were 58% off, and 86% had the right sign. So rev-vdW-DF2 missed our pass mark (0.2 eV and 25%, with differences under 50% off and 85% right in sign). RPBE met it. Trends between faces are barely tested. No measured case had a halogen, a precursor or a large ligand, or was on Mo or a silicide.", "Against 9 binding energies of H, O and small molecules on Ru, Rh and Ir, derived from measurements, the mean absolute error was 0.33 eV (29% of the mean size) in rev-vdW-DF2, 0.49 (43%) in r²SCAN+rVV10, 0.33 (29%) in optB88-vdW and 0.29 (25%) in RPBE. In rev-vdW-DF2, all of them were too strong. RPBE's error is mostly that of NH₃ and two alkanes, which it binds too weakly or not at all. In rev-vdW-DF2, 7 differences between them of over 0.2 eV (0.61 on average) were 25% off, and 100% had the right sign. So rev-vdW-DF2 missed our pass mark (0.2 eV and 25%, with differences under 50% off and 85% right in sign). Trends between faces are barely tested. No measured case had a halogen, a precursor or a large ligand, or was on Mo or a compound."], "this_network": {"fragments": 59, "steps": {"with a saddle": 81, "with no saddle on their lowest proposed path": 2, "with an estimated top": 2, "dropped, since a fragment of theirs falls apart by itself": 1}, "layers": 16}, "how_steps_are_given": "Each functional's list is the reaction energy and the barrier (electronic, in eV), and log10 of the rate constant per second at 200, 300 and 400 °C. All are for the bare face, and count from reactants that lie apart, so crowding changes them. A rate is the constant times each reactant's coverage, and a landing's is for one site at its dose's pressure. The bonds and the prefactor are rev-vdW-DF2's, and the prefactor goes with the electronic barrier at 300 °C. The lists of fastest steps rank only scissions, chosen transfers and desorption, and not additions or most other reverse steps, which may be faster.", "cycle": {"simulation": "rev-vdW-DF2's at 100 °C", "outcome": "unlimited growth, off the film's composition, with solid SiO2 favoured", "its last cycle's balance for each Ru atom, to two figures, without traces but with side reactions, which an endless supply of gas can make huge": "Ru(CO)5(g) + 4400 SiH2Cl2(g) → 0.5 Ru2Si3(s) + 3 SiHCl3(g) + 4400 SiCl2(g) + 5 CO(g) + 4400 H2(g)", "doubt": "For its gases to leave at 100 °C, the model's crowding has to weaken their binding: SiCl2's by at least 1.1 eV. On a real face they may stay, or react in another way.", "route": "One closed route along that cycle's net flows, for one unit of Ru2Si3. Others run beside it, so its net reaction needn't be the balance.", "net": {"reaction": "2 Ru(CO)5(g) + 9 SiH2Cl2(g) → Ru2Si3(s) + 6 SiHCl3(g) + 10 CO(g) + 6 H2(g)", "electronic energy, and free energy at 200, 300 and 400 °C with each gas at 1 bar, in eV": {"rev-vdW-DF2": [3.03, -4.02, -5.34, -6.65], "r²SCAN+rVV10": [3.33, -3.72, -5.04, -6.35], "optB88-vdW": [3.37, -3.68, -5.0, -6.31], "RPBE": [3.34, -3.71, -5.03, -6.34]}, "agreement": "The functionals agree on the sign at 300 °C, where they differ by up to 0.34 eV, or 7% of its mean size.", "by_other_methods": {"about": "Enthalpy at 298 K, partly from measurement. The gases and the solid's free atoms are in each method, in Gaussians, with rev-vdW-DF2's vibrations. The atoms condense by their elements' measured enthalpies of sublimation (CRC Handbook, 2000), and a compound forms from its elements in rev-vdW-DF2. It has no spin–orbit coupling, whose lowering of a heavy atom would put deposition further downhill. No rate or simulation uses it. Against the tabulated enthalpies of 12 reductions of gaseous halides and oxides by H₂, the mean absolute error was 0.46 eV (20% of the mean size) in ωB97M-V, 0.55 (23%) in ωB97M(2) and 0.35 (15%) in CCSD(T). So ωB97M-V missed our pass mark (0.5 eV and 15%). On the 26 reactions by which the slabs' methods were checked, the mean absolute error was 0.72 eV (21% of the mean size) in ωB97M-V, 0.85 (25%) in ωB97M(2) and 0.32 (9.4%) in CCSD(T). On the 3 that burn ligands, the mean absolute error was 1.68 eV (2.7% of the mean size) in ωB97M-V, 1.68 (2.7%) in ωB97M(2) and 0.32 (2.1%) in CCSD(T) (on the 1 that gave a value). No scored case had Rh or Ir.", "enthalpy_at_25_°C_eV": {"CCSD(T)": -0.42, "ωB97M-V": -0.89, "ωB97M(2)": 0.82}}}, "doses": [{"dose": "Ru(CO)5", "sum": "2 Ru(CO)5(g) + 3 Si* → Ru2Si3(s) + 10 CO(g)", "steps": [{"step": "Ru(CO)5(g) → Ru(CO)5*", "times": "2", "rev-vdW-DF2": [-2.03, 0.0, 3.7, 3.7, 3.6], "r²SCAN+rVV10": [-2.21, 0.0, 3.7, 3.7, 3.6], "optB88-vdW": [-2.01, 0.0, 3.7, 3.7, 3.6], "RPBE": [-0.44, 0.0, 2.6, 2.0, 1.6]}, {"step": "Ru(CO)5* → Ru(CO)3* + 2 CO*, with no saddle by assumption", "times": "2", "note": "Many starts of Ru(CO)5* fell apart as they relaxed on the learned potential PET-MAD, so the simulation lets it split and rejoin with no saddle, beside any path that has one. DFT didn't test that.", "reaction_energy_eV": {"rev-vdW-DF2": -2.04, "r²SCAN+rVV10": -2.18, "optB88-vdW": -1.95, "RPBE": -2.06}}, {"step": "Ru(CO)3* → Ru(CO)2* + CO*", "times": "2", "rev-vdW-DF2": [-0.2, 0.63, 5.8, 7.0, 7.9], "r²SCAN+rVV10": [-0.27, 0.64, 5.7, 6.9, 7.8], "optB88-vdW": [-0.19, 0.58, 6.4, 7.5, 8.3], "RPBE": [-0.26, 0.46, 7.6, 8.5, 9.2], "bonds_at_the_saddle": "Ru–C 2.52 Å", "log10_prefactor": 12.6}, {"step": "Ru(CO)2* → Ru(CO)* + CO*", "times": "2", "rev-vdW-DF2": [0.44, 0.69, 5.6, 6.9, 7.8], "r²SCAN+rVV10": [0.44, 0.71, 5.4, 6.7, 7.6], "optB88-vdW": [0.41, 0.7, 5.5, 6.8, 7.7], "RPBE": [0.29, 0.77, 4.8, 6.2, 7.2], "bonds_at_the_saddle": "Ru–C 2.29 Å", "log10_prefactor": 13.0}, {"step": "Ru(CO)* → Ru* + CO*", "times": "2", "rev-vdW-DF2": [0.25, 0.47, 7.4, 8.2, 8.8], "r²SCAN+rVV10": [0.13, 0.52, 6.9, 7.8, 8.5], "optB88-vdW": [0.26, 0.52, 6.9, 7.8, 8.5], "RPBE": [0.28, 0.7, 5.0, 6.3, 7.1], "bonds_at_the_saddle": "Ru–C 2.37 Å", "log10_prefactor": 12.4}, {"step": "CO* → CO(g)", "times": "10", "rev-vdW-DF2": [1.77, 1.77, -2.3, 0.8, 3.0], "r²SCAN+rVV10": [1.87, 1.87, -3.4, -0.1, 2.2], "optB88-vdW": [1.72, 1.72, -1.7, 1.3, 3.4], "RPBE": [1.4, 1.4, 1.7, 4.1, 5.7], "log10_prefactor": 16.4}, {"step": "Ru* → Ru(s)", "times": "2", "reaction_energy_eV": {"rev-vdW-DF2": -1.86, "r²SCAN+rVV10": -1.65, "optB88-vdW": -1.77, "RPBE": -1.63}}, {"step": "2/3 Ru(s) + Si* → 1/3 Ru2Si3(s)", "times": "3", "reaction_energy_eV": {"rev-vdW-DF2": -1.12, "r²SCAN+rVV10": -1.31, "optB88-vdW": -1.09, "RPBE": -1.26}}]}, {"dose": "SiH2Cl2", "sum": "9 SiH2Cl2(g) → 6 SiHCl3(g) + 6 H2(g) + 3 Si*", "steps": [{"step": "SiH2Cl2(g) → SiH2Cl2*", "times": "9", "rev-vdW-DF2": [-1.69, 0.0, 4.9, 4.9, 4.8], "r²SCAN+rVV10": [-1.89, 0.0, 4.9, 4.9, 4.8], "optB88-vdW": [-1.51, 0.0, 4.9, 4.9, 4.8], "RPBE": [-0.79, 0.0, 4.9, 4.9, 4.8]}, {"step": "SiH2Cl2* → SiHCl2* + H*, with no saddle by assumption", "times": "9", "note": "Many starts of SiH2Cl2* fell apart as they relaxed on the learned potential PET-MAD, so the simulation lets it split and rejoin with no saddle, beside any path that has one. DFT didn't test that.", "reaction_energy_eV": {"rev-vdW-DF2": -0.05, "r²SCAN+rVV10": 0.0, "optB88-vdW": -0.08, "RPBE": -0.04}}, {"step": "SiHCl2* → SiCl2* + H*", "times": "9", "rev-vdW-DF2": [0.14, 0.44, 9.5, 10.2, 10.8], "r²SCAN+rVV10": [0.21, 0.55, 8.3, 9.2, 9.9], "optB88-vdW": [0.14, 0.46, 9.2, 10.0, 10.6], "RPBE": [0.17, 0.5, 8.9, 9.8, 10.4], "bonds_at_the_saddle": "Si–H 3.47 Å", "log10_prefactor": 14.1}, {"step": "SiCl2* → SiCl* + Cl*", "times": "3", "rev-vdW-DF2": [0.42, 0.55, 6.7, 7.8, 8.5], "r²SCAN+rVV10": [0.42, 0.59, 6.4, 7.5, 8.2], "optB88-vdW": [0.49, 0.58, 6.4, 7.5, 8.2], "RPBE": [0.52, 0.65, 5.6, 6.9, 7.7], "bonds_at_the_saddle": "Si–Cl 2.58 Å", "log10_prefactor": 12.6}, {"step": "SiCl* → Cl* + Si*", "times": "3", "rev-vdW-DF2": [0.71, 0.82, 3.9, 5.4, 6.5], "r²SCAN+rVV10": [0.86, 0.99, 2.1, 4.0, 5.2], "optB88-vdW": [0.72, 0.79, 4.2, 5.7, 6.7], "RPBE": [1.0, 1.05, 1.4, 3.4, 4.7], "bonds_at_the_saddle": "Si–Cl 2.49 Å", "log10_prefactor": 12.6}, {"step": "SiCl2* + Cl* → SiCl3*", "times": "6", "rev-vdW-DF2": [-0.38, 0.42, 7.9, 8.7, 9.3], "r²SCAN+rVV10": [-0.47, 0.43, 7.9, 8.7, 9.2], "optB88-vdW": [-0.44, 0.36, 8.6, 9.3, 9.7], "RPBE": [-0.43, 0.38, 8.4, 9.1, 9.6], "bonds_at_the_saddle": "Si–Cl 4.38 Å", "log10_prefactor": 12.4}, {"step": "SiCl3* + H* → SiHCl3*, with no saddle by assumption", "times": "6", "note": "Many starts of SiHCl3* fell apart as they relaxed on the learned potential PET-MAD, so the simulation lets it split and rejoin with no saddle, beside any path that has one. DFT didn't test that.", "reaction_energy_eV": {"rev-vdW-DF2": 1.3, "r²SCAN+rVV10": 1.28, "optB88-vdW": 1.22, "RPBE": 1.13}}, {"step": "SiHCl3* → SiHCl3(g)", "times": "6", "rev-vdW-DF2": [0.39, 0.39, 12.4, 13.0, 13.1], "r²SCAN+rVV10": [0.52, 0.52, 11.0, 11.8, 12.3], "optB88-vdW": [0.43, 0.43, 12.1, 12.7, 13.0], "RPBE": [-0.53, 0.0, 13.0, 13.1, 13.1], "log10_prefactor": 16.4}, {"step": "2 H* → H2*", "times": "6", "rev-vdW-DF2": [0.1, 0.2, 10.9, 11.2, 11.5], "r²SCAN+rVV10": [0.07, 0.17, 11.2, 11.5, 11.7], "optB88-vdW": [0.12, 0.24, 10.4, 10.8, 11.2], "RPBE": [0.05, 0.16, 11.3, 11.6, 11.8], "bonds_at_the_saddle": "H–H 1.32 Å", "log10_prefactor": 12.9}, {"step": "H2* → H2(g)", "times": "6", "rev-vdW-DF2": [0.35, 0.35, 11.5, 12.1, 12.4], "r²SCAN+rVV10": [0.48, 0.48, 10.1, 10.9, 11.4], "optB88-vdW": [0.26, 0.26, 12.5, 12.8, 13.1], "RPBE": [0.13, 0.13, 13.0, 13.1, 13.1], "log10_prefactor": 15.1}]}]}, "competing_reactions": {"fastest_steps_of_each_reactant_and_ligand": {"Ru(CO)5*": [{"step": "Ru(CO)5* → Ru(CO)3* + 2 CO*, with no saddle by assumption", "values": "as above"}, {"step": "Ru(CO)5* → Ru(CO)4* + CO*", "note": "In DFT further bonds parted beyond its top.", "rev-vdW-DF2": [-1.64, 0.22, 10.0, 10.4, 10.7], "r²SCAN+rVV10": [-1.78, 0.21, 10.1, 10.5, 10.8], "optB88-vdW": [-1.57, 0.24, 9.8, 10.3, 10.6], "RPBE": [-1.65, 0.26, 9.6, 10.1, 10.4], "bonds_at_the_saddle": "Ru–C 2.48 Å", "log10_prefactor": 12.3}, {"step": "Ru(CO)5* → Ru(CO)5(g)", "rev-vdW-DF2": [2.03, 2.03, -2.9, 0.8, 3.3], "r²SCAN+rVV10": [2.21, 2.21, -4.7, -0.8, 2.0], "optB88-vdW": [2.01, 2.01, -2.7, 0.9, 3.4], "RPBE": [0.44, 0.44, 13.0, 13.1, 13.1], "log10_prefactor": 18.6}], "SiH2Cl2*": [{"step": "SiH2Cl2* → SiHCl2* + H*, with no saddle by assumption", "values": "as above"}, {"step": "SiH2Cl2* → SiHCl2* + H*", "rev-vdW-DF2": [-0.05, 0.29, 10.8, 11.3, 11.6], "r²SCAN+rVV10": [0.0, 0.39, 9.8, 10.4, 10.9], "optB88-vdW": [-0.08, 0.28, 10.8, 11.3, 11.7], "RPBE": [-0.04, 0.33, 10.4, 10.9, 11.3], "bonds_at_the_saddle": "Si–H 3.25 Å", "log10_prefactor": 13.8}, {"step": "SiH2Cl2* → SiH2Cl* + Cl*", "rev-vdW-DF2": [0.29, 0.94, 2.9, 4.7, 5.9], "r²SCAN+rVV10": [0.38, 1.03, 1.9, 3.8, 5.2], "optB88-vdW": [0.24, 0.88, 3.5, 5.2, 6.3], "RPBE": [0.38, 1.0, 2.2, 4.1, 5.4], "bonds_at_the_saddle": "Si–Cl 2.88 Å", "log10_prefactor": 12.9}, {"step": "SiH2Cl2* → SiH2Cl2(g)", "rev-vdW-DF2": [1.69, 1.69, -1.0, 2.0, 4.2], "r²SCAN+rVV10": [1.89, 1.89, -3.2, 0.2, 2.6], "optB88-vdW": [1.51, 1.51, 0.8, 3.6, 5.5], "RPBE": [0.79, 0.79, 8.6, 10.0, 10.9], "log10_prefactor": 16.9}], "CO*": [{"step": "CO* → CO(g)", "values": "as above"}, {"step": "CO* → C* + O*", "rev-vdW-DF2": [0.97, 2.82, -17.4, -12.3, -8.6], "r²SCAN+rVV10": [0.8, 2.87, -17.9, -12.6, -9.0], "optB88-vdW": [0.95, 2.78, -16.9, -11.9, -8.3], "RPBE": [1.68, 3.33, -22.9, -16.8, -12.5], "bonds_at_the_saddle": "C–O 1.84 Å", "log10_prefactor": 12.5}]}, "the_precursor_alone": {"about": "One dose and purge of the precursor on the clean face at 400 °C, in rev-vdW-DF2's simulation.", "gases_given_off_less_taken_up_per_nm2": {"CO(g)": 650000, "Ru(CO)5(g)": -130000}, "left_on_each_nm2": {}, "one_of_its_routes": "Ru(CO)5(g) → Ru(s) + 5 CO(g)", "steps": [{"step": "Ru(CO)5(g) → Ru(CO)5*", "values": "as above"}, {"step": "Ru(CO)5* → Ru(CO)3* + 2 CO*, with no saddle by assumption", "values": "as above"}, {"step": "Ru(CO)3* → Ru(CO)2* + CO*", "values": "as above"}, {"step": "Ru(CO)2* → Ru(CO)* + CO*", "values": "as above"}, {"step": "Ru(CO)* → Ru* + CO*", "values": "as above"}, {"step": "CO* → CO(g)", "times": "5", "values": "as above"}, {"step": "Ru* → Ru(s)", "values": "as above"}]}, "by_thermodynamics": {"about": "Each reactant's most favourable overall reaction by itself or with the film, whatever its rate, among the calculated solids and this network's gases, by rev-vdW-DF2's free energy at 300 °C.", "Ru(CO)5": {"reaction": "5/2 RuSi(s) + Ru(CO)5(g) → 5/2 SiO2(s) + 7/2 Ru(s) + 5 C(s)", "electronic energy, and free energy at 200, 300 and 400 °C with each gas at 1 bar, in eV": {"rev-vdW-DF2": [-12.07, -10.03, -9.64, -9.24], "r²SCAN+rVV10": [-13.09, -11.05, -10.66, -10.26], "optB88-vdW": [-12.93, -10.88, -10.49, -10.1], "RPBE": [-8.75, -6.7, -6.31, -5.91]}, "agreement": "The functionals agree on the sign at 300 °C, where they differ by up to 4.35 eV, or 47% of its mean size."}, "SiH2Cl2": {"reaction": "RuSi(s) + SiH2Cl2(g) → 1/2 Ru2Si3(s) + 1/2 SiCl4(g) + H2(g)", "electronic energy, and free energy at 200, 300 and 400 °C with each gas at 1 bar, in eV": {"rev-vdW-DF2": [-0.4, -0.57, -0.59, -0.62], "r²SCAN+rVV10": [-0.33, -0.5, -0.53, -0.56], "optB88-vdW": [-0.39, -0.56, -0.59, -0.62], "RPBE": [-0.23, -0.4, -0.43, -0.46]}, "agreement": "The functionals agree on the sign at 300 °C, where they differ by up to 0.16 eV, or 30% of its mean size."}}, "decomposition_in_the_gas": {"method": "Single points in Gaussian bases in our DFT code, on PBE0-D3(BJ) structures, for the single steps that a search with the learned potential OrbMol-v2 found likeliest. Saddles have transition-state theory's rates, and bonds that break without one a ceiling, from rejoining at every collision. The rates are for 10 Pa of the vapour in 100 Pa of N2, and are forward ones alone, so less is lost where the products rejoin. Surfaces, chains and routes of several steps aren't counted, and can be far faster. Against 5 measured rates of silanes' and aluminium alkyls' eliminations at high pressure, the rates were off by a mean factor of 18.1 in ωB97M-V, 19.8 in PBE0-D3(BJ) and 86.0 in r²SCAN-D4. As free-energy barriers, in ωB97M-V, 8 differences between them of over 0.2 eV (0.68 on average) were 29% off, and 100% had the right sign. So ωB97M-V missed our pass mark (tenfold, with differences under 50% off and 85% right in sign). No transition metal's rate was checked, nor the slowing at low pressure. These rates aren't in the simulation.", "Ru(CO)5": {"fastest_at_400_°C": "Ru(CO)5 → Ru(CO)4 + CO", "log10 of a ceiling on the calculated channels' forward rate per second at 200, 300 and 400 °C": {"ωB97M-V": [3.6, 5.0, 5.8], "PBE0-D3(BJ)": [2.6, 4.4, 5.4], "r²SCAN-D4": [2.2, 4.2, 5.2], "ωB97M(2)": [2.8, 4.5, 5.4], "CCSD(T)": [3.7, 5.1, 5.8]}}, "SiH2Cl2": {"fastest_at_400_°C": "SiH2Cl2 → SiHCl + HCl", "log10 of the calculated channels' forward rate per second at 200, 300 and 400 °C": {"ωB97M-V": [-18.9, -13.3, -9.4], "PBE0-D3(BJ)": [-17.4, -12.1, -8.4], "r²SCAN-D4": [-18.2, -12.7, -8.9], "ωB97M(2)": [-19.7, -14.0, -10.0], "CCSD(T)": [-19.3, -13.6, -9.7]}}}}, "simulated_growth": {"about": "Simulated every 25 °C. Growth is the metal's atoms a nm² in the last cycle, and counts from 0.15. It's unlimited, as in chemical vapour deposition, if it's over 30 or if a dose of the precursor by itself still deposits over a quarter as much after 200 to 1,900 s of it, on the shared steps, which lack any traps or routes that this cycle's add. That deposit may then still be changing, by tenfold or more. What one reactant deposits otherwise is named at about that share, and etching is a net loss of the metal. Such rates assume an endless supply of gas. Self-limited growth needn't be saturated, since the cycle may clear the residues that stop a reactant by itself. A window is where growth is self-limited, the metal's share of the deposit is within 9 at.% of the film's, the precursor doesn't go on depositing with its residues, and no foreign solid is named. One is named only if it's favoured at the end of every dose (in unlimited growth, of the precursor's), among the elements and the incomplete set of compounds, nearly all binary, that were calculated. The face also has to hold over one atom a nm² of each of its foreign elements, even if only in whole ligands, so a solid may be favoured within a window too. Of several, the one that gains most for each of its atoms is named, though another may be more stable. All four functionals put every checked deposition from a halide, a carbonyl or RuO4 too far uphill, by about half of its enthalpy's mean size, so a lack of growth, or etching, may be false even where they agree.", "doubt": "At 250 to 300 °C in RPBE the deposit's ratio of Si to Ru is over an eighth off 1, so some or all of it is another silicide or the metal, though it counts as RuSi. Any metal from the precursor by itself grows at this compound face's rates, though it would soon cover the face, so such growth may be false. The precursor's carbon has no sink in the model's main runs, so any that stays shuts the face, and limits the growth by assumption. A lack of deposition by the precursor alone, or a window's upper end, is therefore no sign that it's stable. In the other limit, if its carbon can also become graphite with no barrier, which may be too easy, the precursor alone first goes on depositing at 100 °C in rev-vdW-DF2. Only bare C atoms and chains become graphite, so any other fragments can jam the face, and delay that by over 100 K. ", "rev-vdW-DF2": {"outcomes": {"50 to 75 °C": "no growth of RuSi", "100 °C": "unlimited growth, off the film's composition, with solid SiO2 favoured", "125 to 250 °C": "unlimited growth, off the film's composition, with solid C favoured", "275 to 300 °C": "unlimited growth, off the film's composition", "325 to 550 °C": "unlimited growth, off the film's composition, with solid C favoured", "575 to 650 °C": "unlimited growth, off the film's composition"}, "°C": [100, 150, 200, 250, 300, 350, 400], "Ru in a cycle": [1.3, 19, 260, 2800, 22000, 110000, 130000], "Si in a cycle": [1.9, 29, 400, 4300, 33000, 170000, 200000], "Ru from the precursor alone, with no sink for its carbon": [0.74, 19, 260, 2800, 22000, 110000, 130000], "Ru from the precursor alone, if its residues can form solids, and its carbon graphite, with no barrier": [0.74, 19, 260, 2800, 22000, 110000, 130000], "C left in broken ligands by its first dose": [0, 0, 0, 0, 0, 0, 0], "at_75_°C_where_the_cycles_give_no_growth": {"left_on_each_nm2": {"SiCl*": 3.6, "Ru(CO)2*": 2.3, "Si*": 2.0, "SiCl2*": 1.4}, "most_limiting_step": "CO* → CO(g), in the dose and purge of Ru(CO)5. Its barrier on the bare face is 1.77 eV. Made ten times faster both ways, it raises the growth a few cycles later from 0.1 to 0.42, the most of 13 tried that pile up no residue. Over the last 20 of 200 more cycles the mean growth is 0.42 with that haste, and 0.1 without."}}, "r²SCAN+rVV10": {"outcomes": {"50 to 75 °C": "no growth of RuSi", "100 °C": "unlimited growth, off the film's composition, with solid SiO2 favoured", "125 °C": "unlimited growth, off the film's composition, with solid C favoured", "150 °C": "unlimited growth, with solid C favoured", "175 to 250 °C": "unlimited growth, off the film's composition, with solid C favoured", "275 to 300 °C": "unlimited growth, with solid C favoured", "325 °C": "unlimited growth", "350 to 375 °C": "unlimited growth, with solid C favoured", "400 to 600 °C": "unlimited growth, off the film's composition, with solid C favoured", "625 to 650 °C": "unlimited growth, off the film's composition"}, "°C": [100, 150, 200, 250, 300, 350, 400], "Ru in a cycle": [0.26, 6.4, 78, 860, 7100, 43000, 130000], "Si in a cycle": [0.0052, 5.1, 21, 500, 6500, 50000, 200000], "Ru from the precursor alone, with no sink for its carbon": [0.13, 5.1, 78, 860, 7100, 43000, 130000], "Ru from the precursor alone, if its residues can form solids, and its carbon graphite, with no barrier": [0.13, 5.1, 78, 860, 7100, 43000, 130000], "C left in broken ligands by its first dose": [0, 0, 0, 0, 0, 0, 0], "at_75_°C_where_the_cycles_give_no_growth": {"left_on_each_nm2": {"SiCl*": 6.8, "Ru(CO)2*": 3.3, "SiCl2*": 0.46, "Ru(CO)3*": 0.19}, "most_limiting_step": "CO* → CO(g), in the dose and purge of Ru(CO)5. Its barrier on the bare face is 1.87 eV. Made ten times faster both ways, it raises the growth a few cycles later from 0.02 to 0.056, the most of 11 tried that pile up no residue. Over the last 20 of 200 more cycles the mean growth is 0.056 with that haste, and 0.02 without."}}, "optB88-vdW": {"outcomes": {"50 °C": "no growth of RuSi", "75 °C": "unlimited growth, off the film's composition", "100 to 250 °C": "unlimited growth, off the film's composition, with solid C favoured", "275 to 300 °C": "unlimited growth, off the film's composition", "325 to 525 °C": "unlimited growth, off the film's composition, with solid C favoured", "550 to 650 °C": "unlimited growth, off the film's composition"}, "°C": [100, 150, 200, 250, 300, 350, 400], "Ru in a cycle": [1.5, 28, 390, 4200, 31000, 130000, 130000], "Si in a cycle": [2.3, 42, 590, 6200, 47000, 200000, 200000], "Ru from the precursor alone, with no sink for its carbon": [1.0, 28, 390, 4200, 31000, 130000, 130000], "Ru from the precursor alone, if its residues can form solids, and its carbon graphite, with no barrier": [1.0, 28, 390, 4200, 31000, 130000, 130000], "C left in broken ligands by its first dose": [0, 0, 0, 0, 0, 0, 0], "at_50_°C_where_the_cycles_give_no_growth": {"left_on_each_nm2": {"Ru(CO)2*": 2.9, "SiCl*": 2.9, "Si*": 2.4, "SiCl2*": 1.8}, "most_limiting_step": "CO* → CO(g), in the dose and purge of Ru(CO)5. Its barrier on the bare face is 1.72 eV. Made ten times faster both ways, it raises the growth a few cycles later from 0.014 to 0.038, the most of 15 tried that pile up no residue. Over the last 20 of 200 more cycles the mean growth is 0.038 with that haste, and 0.014 without."}}, "RPBE": {"outcomes": {"50 °C": "no growth of RuSi", "75 to 225 °C": "unlimited growth, off the film's composition", "250 to 300 °C": "unlimited growth", "325 to 650 °C": "unlimited growth, off the film's composition"}, "°C": [100, 150, 200, 250, 300, 350, 400], "Ru in a cycle": [3.8, 29, 170, 610, 1300, 840, 560], "Si in a cycle": [0.17, 6.3, 82, 470, 1700, 1300, 830], "Ru from the precursor alone, with no sink for its carbon": [2.3, 29, 170, 610, 1300, 840, 560], "Ru from the precursor alone, if its residues can form solids, and its carbon graphite, with no barrier": [2.3, 29, 170, 610, 1300, 840, 560], "C left in broken ligands by its first dose": [0, 0, 0, 0, 0, 0, 0], "at_50_°C_where_the_cycles_give_no_growth": {"left_on_each_nm2": {"SiCl2*": 4.1, "Ru(CO)2*": 3.5, "SiCl*": 0.21, "CO*": 0.069}, "most_limiting_step": "Ru(CO)* → Ru* + CO*, in the dose and purge of SiH2Cl2. Its barrier on the bare face is 0.70 eV. Made ten times faster both ways, it raises the growth a few cycles later from 0.086 to 0.2, the most of 14 tried that pile up no residue. Over the last 20 of 200 more cycles the mean growth is 0.2 with that haste, and 0.086 without. It makes a bare adatom, which real growth may not need."}}, "rev-vdW-DF2, if every adsorbate crowds every other": {"50 to 75 °C": "no growth of RuSi", "100 °C": "unlimited growth", "125 to 300 °C": "unlimited growth, off the film's composition", "325 to 550 °C": "unlimited growth, off the film's composition, with solid C favoured", "575 to 650 °C": "unlimited growth, off the film's composition"}, "rev-vdW-DF2, if a metal atom can join or leave the film with one halogen, as at a kink": {"50 to 75 °C": "no growth of RuSi", "100 °C": "unlimited growth, off the film's composition, with solid SiO2 favoured", "125 to 250 °C": "unlimited growth, off the film's composition, with solid C favoured", "275 to 300 °C": "unlimited growth, off the film's composition", "325 to 550 °C": "unlimited growth, off the film's composition, with solid C favoured", "575 to 650 °C": "unlimited growth, off the film's composition"}}, "one_simulated_cycle": {"about": "Cycle 23 of rev-vdW-DF2's simulation at 100 °C, on each nm². Only the largest amounts are given.", "doses": [{"dose": "Ru(CO)5", "gases_given_off_less_taken_up": {"CO(g)": 6.3, "Ru(CO)5(g)": -1.3}, "left_after_its_purge": {"SiCl2*": 2.5, "Ru(CO)2*": 2.3, "Si*": 1.2, "CO*": 0.86, "SiCl*": 0.85, "Ru(CO)3*": 0.6}, "change_in_solids": {"Ru2Si3(s)": 0.36}}, {"dose": "SiH2Cl2", "gases_given_off_less_taken_up": {"SiH2Cl2(g)": -5600, "H2(g)": 5600, "SiCl2(g)": 5600, "SiHCl3(g)": 3.8, "CO(g)": 0.026, "SiH3Cl(g)": 0.013}, "left_after_its_purge": {"SiCl*": 2.6, "SiCl2*": 1.8, "CO*": 1.7, "Ru(CO)2*": 1.6, "Si*": 1.4, "Ru(CO)3*": 0.81}, "change_in_solids": {"Ru2Si3(s)": 0.27}}]}, "simulated_window_up_to_400_°C": {"rev-vdW-DF2": "none", "r²SCAN+rVV10": "none", "optB88-vdW": "none", "RPBE": "none", "agreement": "No functional has one.", "rev-vdW-DF2, if every adsorbate crowds every other": "none", "rev-vdW-DF2, if a metal atom can join or leave the film with one halogen, as at a kink": "none"}}